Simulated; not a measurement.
{"formula": "NaSn(HPO4)F", "space_group": "Pnma", "property": "relaxed structure and formation energy", "method": {"name": "r²SCAN+rVV10", "program": "dft", "known_error": "On layered crystals in our tests, it missed measured formation enthalpies by 0.08 eV per atom and volumes by 1.9% on average. Its competing phases and elements may have used any of our builds. Put on one zero, their energies agreed within 0.13 meV per atom in nine of ten, but about one magnetic run in fifty ended in another state."}, "notes": ["The values with spin–orbit coupling rest on a further run, with no atom moved. All the others leave it out.", "The hull is built from a list of measured and predicted phases of these elements, in the same method. Most of those were relaxed by a learned potential and then loosely by DFT, which in a few left the potential's cell as it was.", "A label such as O1 counts that element's sites, in the structure's order.", "Our list of phases has no other structure of this formula, so none was compared.", "The gap in r²SCAN+rVV10 is typically 20 to 30% too narrow, by our tests."], "caution": "Some of these results are doubtful; see the notes after them.", "structure": {"cell": {"a": 4.74, "b": 5.187, "c": 18.553}, "sites": [["Na", "4c", 0.2252, 0.25, 0.008], ["Sn", "4c", 0.286, 0.25, 0.6411], ["H", "4c", 0.1822, 0.25, 0.2557], ["P", "4c", 0.263, 0.25, 0.3714], ["O", "4c", 0.3493, 0.25, 0.2872], ["O", "4c", 0.4461, 0.25, 0.1232], ["O", "8d", 0.0997, 0.5091, 0.9039], ["F", "4c", 0.1645, 0.25, 0.5358]], "relaxed_in": "r²SCAN+rVV10", "before_relaxation": {"source": "a measured one from the Crystallography Open Database", "space_group": "Pnma", "cell": {"a": 4.81, "b": 5.21, "c": 18.853}, "sites": [["Na", "4c", 0.2332, 0.25, 0.0071], ["Sn", "4c", 0.2887, 0.25, 0.6404], ["H", "4c", 0.234, 0.25, 0.26], ["P", "4c", 0.2708, 0.25, 0.371], ["O", "4c", 0.347, 0.25, 0.2887], ["O", "4c", 0.456, 0.25, 0.1236], ["O", "8d", 0.0945, 0.512, 0.9022], ["F", "4c", 0.171, 0.25, 0.537]]}}, "values": {"formation_energy_eV_per_atom": -2.161, "energy_above_hull_meV_per_atom": 0, "cohesive_energy_eV_per_atom": 4.69, "band_gap_eV": 3.79, "gap_is_direct": false, "least_direct_gap_eV": 4.26, "density_g_per_cm3": 3.74, "volume_Å3_per_atom": 12.67, "magnetic_order": "none", "formation_energy_with_spin_orbit_eV_per_atom": -2.158, "band_gap_with_spin_orbit_eV": 3.78, "least_direct_gap_with_spin_orbit_eV": 4.24, "dimensions_of_bonding": 2, "is_polar": false, "nearest_neighbours_Å": {"H–O": 0.98, "P–O": 1.51, "Sn–F": 2.04, "Na–F": 2.23}, "neighbours": {"Na": "4 F (1 at 2.23, 2 at 2.70 and 1 at 2.78 Å) and 5 O (1 at 2.38, 2 at 2.43 and 2 at 2.57 Å)", "Sn": "1 F at 2.04 Å and 4 O (2 at 2.17 and 2 at 2.84 Å) [SnFO₂ trigonal pyramid; 2 more O at 3.39 Å]", "H": "1 O at 0.98 Å, facing 1 O at 1.77 Å (O–H···O 170°)", "P": "4 O (1 at 1.51, 2 at 1.53 and 1 at 1.62 Å)", "O1": "1 H at 0.98 Å and 1 P at 1.62 Å", "O2": "1 P at 1.51 Å, 1 Na at 2.38 Å and 2 Sn at 2.84 Å", "O3": "1 P at 1.53 Å, 1 Sn at 2.17 Å and 2 Na at 2.43 and 2.57 Å", "F": "1 Sn at 2.04 Å and 4 Na (1 at 2.23, 2 at 2.70 and 1 at 2.78 Å)"}, "shortest_distances_of_other_pairs_Å": {"Na–Na": 3.37, "Na–Sn": 3.46}, "lowest_mixture_of_other_formulas": [{"formula": "NaH2PO4", "space_group": "P2_1/c", "share_of_atoms": 0.444, "formation_energy_eV_per_atom": -1.955, "structure_is_from": "the Materials Project"}, {"formula": "NaSn4(PO4)3", "space_group": "R3c", "share_of_atoms": 0.37, "formation_energy_eV_per_atom": -2.104, "structure_is_from": "the Materials Project"}, {"formula": "Na4Sn3F10", "space_group": "C2/c", "share_of_atoms": 0.126, "formation_energy_eV_per_atom": -2.724, "structure_is_from": "the Materials Project"}, {"formula": "NaSn2F5", "space_group": "P4_2/nbc", "share_of_atoms": 0.059, "formation_energy_eV_per_atom": -2.615, "structure_is_from": "the Materials Project"}], "energy_above_that_mixture_meV_per_atom": -15}, "measured": ["Measured at an unlisted temperature: a = 4.810 Å, b = 5.210 Å and c = 18.853 Å (Zhurnal Neorganicheskoi Khimii 47, 931, 2002; COD 1531550). The relaxed volume is 3.5% smaller. In the measured cell, the relaxed fractional coordinates put every atom but H within 0.05 Å of its measured place, and every H within 0.27 Å. A measured place of H is often rough, above all where it was found with X-rays, which hardly see H and put it too near the atom that it is bonded to.", "Measured: volume 13.12 Å³/atom (diffraction)."], "notes_on_the_results": {"notes": ["DFT reaches this structure both by itself and after a learned potential has taken the relaxation's first steps. No distortion of lower symmetry was looked for, except any that an order of spins or orbitals brings, so the crystal may be unstable against one.", "In a separate calculation of its elastic constants at 0 K, a strain lowered the structure's energy, so it came out mechanically unstable. These values are for it undistorted.", "Through its 5 O and 4 F, Na shares faces with 2 Na and 3 Sn, edges with 2 Na and 1 P, and corners with 4 Na, 1 Sn and 3 P. Through its 4 O and 1 F, Sn shares faces with 3 Na, and corners with 1 Na, 2 Sn (Sn–O–Sn 132°) and 4 P. Through its 4 O, P shares an edge with 1 Na, and corners with 3 Na and 4 Sn.", "The strongest bonds, judged by their lengths, form layers, and the shortest contact between those is H–O at 1.77 Å. Between atoms other than H it is O–O at 2.74 Å.", "The formation energy is relative to bcc Na, grey Sn, H₂ molecules, black P (measured enthalpies usually start from red P or else from white P, which lies higher), O₂ molecules and F₂ molecules.", "The relaxed crystal is itself among the listed phases, one from the Materials Project, and the Materials Project or the COD lists a sample in its space group.", "No moments survive from a start with parallel spins.", "The band gap is indirect, from the zone-boundary point k = (0, 0.5, 0) to a point near k = (0.48, 0, 0). The least direct gap lies at a point near k = (0, 0.48, 0). Here k is in the reciprocal axes of the conventional cell."]}, "run_times": {"relaxation_and_ground_state": ["The learned potential PET-MAD, first guess at the structure, which DFT may not use (36 atoms): 17 s on 4 vCPUs (AMD EPYC).", "r²SCAN+rVV10 single point, 3 runs (36 atoms): from 11 s (16 k-points) to 29 s (24 k-points, spin-polarised) on 4 vCPUs, summing to 64 s.", "r²SCAN+rVV10 relaxation, 3 runs (36 atoms): from 41 s (16 k-points, 9 steps) to 66 s (24 k-points, 9 steps) on 4 vCPUs (Intel Xeon Platinum 8488C), summing to 2.6 min.", "r²SCAN+rVV10 single point with band energies, 5 runs (36 atoms, 24 k-points): from 13 s (bands at 5 k-points) to 35 s (bands at 58 k-points) on 4 vCPUs, summing to 1.9 min.", "r²SCAN+rVV10+SOC single point with band energies (36 atoms, 16 k-points, bands at 16 k-points): 4 s on one H100 GPU.", "Together these used 23 vCPU-minutes and 4 s of an H100."]}}